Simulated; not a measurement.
{"material": "amorphous Ta₇₉Nb₂₁ oxide", "family": "optical oxide films and glasses", "design": {"base": "Ta", "second": "Nb", "second_percent": 21, "third": null, "third_percent": 0, "fourth": null, "fourth_percent": 0}, "nominal_atomic_percent": {"Nb": 6.0, "O": 71.43, "Ta": 22.57}, "method": "One cell of this glass, which learned potentials quenched from the melt and DFT then relaxed. One cell's values scatter about the glass's. Springs kept the hot anions from pairing. So fast a quench leaves more disorder than a real glass has, and the composition may really crystallise or unmix. VASP then calculated the cells in r²SCAN+rVV10 at one k-point, without spin. A cell counts as relaxed if no force is over 0.15 eV/Å. A learned potential proposes how the ions follow a strain or a field, and directions in which it slides are pinned. That can leave one cell's modulus a fifth too high. The moduli are Voigt's averages, an upper bound. Neighbours are counted within 1.32 times the cation's usual distance to its three nearest anions, and their means are over the cations. The mean bond length averages each kind of bond's median. The formation energy is from the elements' crystals and molecules, whose runs had their own cutoff and k-meshes, with no correction. The electrons' responses are plain r²SCAN's. The spectrum is of independent electrons on a finer mesh, with the empty bands raised by HSE06's shift. Tauc's line is fitted where α is 30,000 to 200,000 per cm, and no gap is given where it ends well below the cells' lowest transitions. The index is at 633 nm, from ε∞ in a finite field, with that spectrum's dispersion.", "check_against_measurements": {"summary": "Against measurements on dense films and bulk glasses of oxides and oxynitrides, this method's mean error, and its root-mean-square error in a change, were: density 1% low and 5% (45 cases); Young's modulus 18% low and 21% (29 cases); index 1% high and 3% (34 cases); dielectric constant κ 3% low and 37% (76 cases); Tauc gap 13% low and 23% (31 cases, and 1 with no value). Over amorphous materials of all sorts, they were 1% high and 2% for 50 bond lengths, and 1% high and 13% for 53 coordination numbers. No formation energy or thermal conductivity was compared.", "properties": {"density": {"bar": "met", "least_change_taken_as_resolved": "12%"}, "Young's modulus": {"bar": "missed, with an error in a change of 21% (23% among films), against a bar of 11% and 64% for predicting no change", "least_change_taken_as_resolved": "26%"}, "refractive index": {"bar": "missed, with an error in a change of 4.1% among films, against a bar of 3.5% and 19% for predicting no change", "least_change_taken_as_resolved": "7%"}, "dielectric constant κ": {"bar": "missed, with an error in a change of 37% (45% among films), against a bar of 15% and 90% for predicting no change", "least_change_taken_as_resolved": "57%"}, "Tauc gap": {"bar": "missed, with an error in a change of 23%, against a bar of 9% and 39% for predicting no change", "least_change_taken_as_resolved": "26%"}, "mean bond length": {"bar": "missed, with an error in a change of 2.7% among films, against a bar of 2% and 22% for predicting no change", "least_change_taken_as_resolved": "4%"}, "mean coordination number": {"bar": "missed, with an error in a change of 13% (15% among films), against a bar of 10% and 69% for predicting no change", "least_change_taken_as_resolved": "17%"}}}, "atoms_in_the_cell": {"Nb": 6, "O": 70, "Ta": 22}, "density_g_per_cm3": 6.323, "youngs_modulus_gpa": 78.989, "mean_coordination": 5.393, "mean_bond_length_angstrom": 1.942, "formation_energy_ev_per_atom": -3.002, "static_dielectric_constant": 18.259, "refractive_index": 2.062, "tauc_gap_ev": 4.547, "bulk_modulus_gpa": 45.678, "shear_modulus_gpa": 32.592, "electronic_dielectric_constant": 4.071, "hse06_gap_between_levels_at_gamma_ev": 4.69, "failures": [], "structure_from_the_learned_potential": {"cubic_cell_side_angstrom": 11.394, "positions_angstrom": {"Nb": [[1.911, 7.93, 8.325], [6.358, 3.448, 3.217], [8.439, 10.844, 8.733], [4.912, 9.654, 7.604], [4.65, 9.332, 3.67], [2.28, 1.006, 2.651]], "O": [[5.9, 0.09, 11.392], [10.02, 1.725, 0.138], [8.07, 11.371, 1.966], [8.656, 3.508, 5.708], [3.184, 10.573, 3.022], [6.937, 10.02, 7.813], [8.392, 8.841, 1.438], [2.676, 2.874, 2.912], [11.366, 7.634, 8.311], [7.709, 1.98, 3.684], [4.663, 9.343, 9.372], [4.196, 6.711, 0.933], [6.058, 10.27, 2.758], [2.797, 7.278, 9.76], [9.033, 3.047, 9.372], [11.288, 4.362, 1.197], [7.164, 4.803, 8.699], [3.381, 1.444, 5.701], [5.866, 8.765, 0.388], [1.202, 0.641, 10.403], [2.95, 8.134, 3.07], [7.148, 5.658, 6.167], [0.911, 11.29, 6.709], [10.165, 5.384, 10.047], [8.127, 7.323, 8.185], [5.53, 6.82, 9.574], [3.089, 9.139, 0.31], [3.837, 1.892, 10.025], [9.967, 5.471, 7.301], [6.245, 0.492, 5.102], [1.68, 1.711, 8.132], [8.977, 7.435, 5.615], [4.653, 5.477, 7.214], [1.386, 9.695, 9.026], [5.29, 7.56, 3.515], [8.025, 10.317, 10.477], [5.471, 3.021, 4.811], [10.092, 5.427, 4.179], [5.13, 4.85, 2.735], [4.767, 0.093, 7.455], [10.501, 10.23, 0.369], [2.709, 3.779, 0.032], [2.756, 4.213, 8.421], [0.512, 8.279, 1.459], [5.821, 2.68, 7.532], [9.308, 9.722, 7.354], [0.935, 1.897, 1.493], [6.322, 2.74, 10.482], [9.74, 7.915, 10.428], [1.82, 6.452, 7.012], [9.334, 0.328, 4.586], [3.593, 1.017, 1.227], [5.799, 2.476, 1.719], [3.401, 5.735, 4.737], [1.934, 3.585, 5.982], [7.837, 4.638, 3.156], [11.014, 2.224, 5.888], [1.077, 10.942, 1.819], [9.824, 6.604, 1.67], [1.305, 0.958, 4.265], [7.773, 1.1, 8.339], [8.81, 4.107, 0.754], [2.222, 5.516, 2.308], [10.229, 3.031, 3.146], [6.05, 8.011, 6.878], [10.324, 0.064, 8.984], [0.476, 3.273, 10.132], [3.179, 8.77, 7.247], [7.681, 9.704, 4.882], [4.685, 9.696, 5.383]], "Ta": [[11.359, 0.494, 0.394], [7.955, 8.744, 6.46], [6.254, 6.236, 7.802], [1.717, 3.887, 1.574], [4.989, 1.652, 0.146], [10.048, 8.303, 0.785], [9.844, 6.726, 8.815], [10.078, 3.599, 10.807], [5.164, 1.566, 6.149], [7.624, 11.368, 3.816], [4.507, 7.804, 10.832], [8.994, 5.468, 5.726], [1.446, 1.687, 6.022], [2.073, 9.245, 1.789], [9.634, 4.847, 2.351], [3.951, 6.261, 2.907], [0.729, 11.349, 8.566], [7.102, 10.139, 0.804], [2.929, 5.114, 6.455], [2.278, 2.949, 9.6], [7.171, 2.936, 8.898], [9.566, 2.252, 4.661]]}}, "structure_relaxed_by_dft": {"cubic_cell_side_angstrom": 11.412, "positions_angstrom": {"Nb": [[1.915, 7.934, 8.338], [6.372, 3.459, 3.217], [8.455, 10.858, 8.741], [4.917, 9.666, 7.61], [4.662, 9.346, 3.677], [2.284, 1.002, 2.667]], "O": [[5.884, 0.089, 0.029], [10.047, 1.746, 0.146], [8.092, 11.4, 1.962], [8.665, 3.503, 5.739], [3.188, 10.581, 3.025], [6.947, 10.057, 7.813], [8.409, 8.867, 1.444], [2.659, 2.879, 2.931], [11.381, 7.629, 8.337], [7.716, 1.98, 3.689], [4.678, 9.347, 9.381], [4.215, 6.726, 0.946], [6.073, 10.291, 2.757], [2.805, 7.286, 9.778], [9.06, 3.052, 9.396], [11.301, 4.379, 1.203], [7.173, 4.8, 8.711], [3.378, 1.431, 5.685], [5.877, 8.78, 0.38], [1.214, 0.675, 10.41], [2.962, 8.145, 3.085], [7.145, 5.672, 6.176], [0.909, 11.307, 6.726], [10.157, 5.403, 10.073], [8.115, 7.339, 8.212], [5.54, 6.827, 9.593], [3.104, 9.144, 0.314], [3.83, 1.87, 10.034], [9.948, 5.483, 7.313], [6.256, 0.482, 5.106], [1.676, 1.721, 8.132], [8.992, 7.445, 5.631], [4.655, 5.5, 7.238], [1.388, 9.702, 9.041], [5.303, 7.576, 3.52], [8.02, 10.361, 10.495], [5.475, 3.01, 4.802], [10.114, 5.44, 4.184], [5.146, 4.864, 2.765], [4.758, 0.092, 7.458], [10.526, 10.254, 0.378], [2.748, 3.753, 0.044], [2.769, 4.203, 8.43], [0.512, 8.296, 1.459], [5.835, 2.667, 7.528], [9.32, 9.718, 7.383], [0.941, 1.906, 1.489], [6.347, 2.7, 10.464], [9.741, 7.952, 10.433], [1.825, 6.457, 7.025], [9.354, 0.335, 4.594], [3.608, 1.052, 1.26], [5.821, 2.51, 1.7], [3.407, 5.746, 4.745], [1.947, 3.58, 5.998], [7.859, 4.646, 3.188], [11.035, 2.233, 5.886], [1.104, 10.968, 1.801], [9.83, 6.62, 1.662], [1.292, 0.951, 4.266], [7.834, 1.107, 8.303], [8.812, 4.117, 0.772], [2.24, 5.513, 2.294], [10.247, 3.036, 3.147], [6.061, 8.028, 6.896], [10.342, 0.049, 9.018], [0.486, 3.312, 10.165], [3.174, 8.791, 7.265], [7.696, 9.726, 4.893], [4.705, 9.71, 5.395]], "Ta": [[11.384, 0.504, 0.389], [7.957, 8.748, 6.473], [6.269, 6.246, 7.837], [1.724, 3.879, 1.57], [4.994, 1.67, 0.139], [10.065, 8.328, 0.78], [9.844, 6.74, 8.835], [10.091, 3.613, 10.844], [5.165, 1.56, 6.146], [7.638, 11.386, 3.821], [4.511, 7.816, 10.854], [8.987, 5.474, 5.726], [1.443, 1.685, 6.035], [2.08, 9.253, 1.794], [9.666, 4.862, 2.357], [3.953, 6.274, 2.921], [0.733, 11.362, 8.589], [7.111, 10.166, 0.807], [2.94, 5.117, 6.473], [2.276, 2.94, 9.614], [7.203, 2.924, 8.884], [9.573, 2.259, 4.664]]}}, "run_times": ["melt and quench on the learned potential PET-MAD-S 1.6 (with VASP's single points, to correct its pressure), 6 runs (98 atoms): 6,843 to 9,386 s each on 4 vCPUs (AMD EPYC).", "r²SCAN+rVV10 relaxation in VASP, 6 runs (98 atoms): 492 to 1,696 s each on 16 vCPUs (AMD EPYC, Intel Xeon).", "r²SCAN response to a field in VASP, 4 runs (98 atoms): 1,904 to 3,600 s each on 16 vCPUs (AMD EPYC, Intel Xeon).", "r²SCAN+rVV10 force constants in VASP, 4 runs (98 atoms): 598 to 902 s each on 16 vCPUs (AMD EPYC, Intel Xeon).", "r²SCAN+rVV10 elastic constants in VASP, 6 runs (98 atoms): 1,279 to 1,674 s each on 16 vCPUs (AMD EPYC, Intel Xeon).", "HSE06 levels in VASP, 4 runs (98 atoms): 301 to 375 s each on 16 vCPUs (AMD EPYC, Intel Xeon).", "r²SCAN optical spectrum in VASP, 4 runs (98 atoms): 830 to 1,154 s each on 16 vCPUs (AMD EPYC).", "r²SCAN response to a field in VASP (again, by damped steps, as the Born charges had missed their sum rule), 2 runs (98 atoms): 3,771 to 4,775 s each on 16 vCPUs (AMD EPYC, Intel Xeon)."]}